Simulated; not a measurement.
{"formula": "Sr2BiGeS5", "space_group": "Cmc2_1", "property": "orbital make-up of the electronic states", "method": {"name": "r²SCAN+rVV10, with Löwdin's projections of the states", "program": "our DFT code", "known_error": "In our tests on 61 crystals, our DFT code and VASP agreed within 0.05 eV on a centre and 1 point on a share nine times in ten, but another choice of orbitals often changes a share by 10 to 60% of itself, and typically moves a centre by 0.1 eV, or by 0.3 for an early metal's d and 0.7 for a metal's p."}, "notes": ["Our DFT code projects the states on free atoms' orbitals, made orthogonal by Löwdin's method, and our own script averages over energy, so counts and shares are approximate.", "A shell's centre is the mean energy of the middle 80% of its filled states, over all its element's atoms, and its marks are the means around their 10% and 90% points. Its count includes its share of the bonds, so a formally empty shell has one too.", "Energies are from the Fermi level, and states are counted down to −17 eV. A shell may have gaps between its marks, so its centre is a mean and needn't be a level. Weight in a distant band can pull a mark far out, and the centre too.", "Densities of states are of both spins, and are converged to about 5%, except beside narrow peaks and in dips. Those at the Fermi level are averaged over about 0.1 eV, so beside a steep edge they take in its tail.", "The rest of the states lies in shells that aren't named, such as most elements' outer s, or in no orbital, as between the atoms. Most metals' empty p shells aren't projected on, so their neighbours' counts and shares take in part of that weight.", "The empty d shell of Sr is projected on for the shares, and not for the counts.", "The d shell of Sr is wide enough to take in part of the neighbours' states, so its weight at the Fermi level can be too high.", "These states are calculated without spin–orbit coupling, which would split Bi 6p."], "structure": {"cell": {"a": 4.246, "b": 17.356, "c": 12.026}, "sites": [["Sr", "4a", 0, 0.1122, 0], ["Sr", "4a", 0, 0.1239, 0.3543], ["Bi", "4a", 0, 0.2048, 0.6512], ["Ge", "4a", 0, 0.453, 0.2536], ["S", "4a", 0, 0.0264, 0.6794], ["S", "4a", 0, 0.2884, 0.0002], ["S", "4a", 0, 0.3249, 0.3156], ["S", "4a", 0, 0.3527, 0.6762], ["S", "4a", 0, 0.4934, 0.924]], "relaxed_in": "r²SCAN+rVV10", "starting_structure": "a calculated one from the Alexandria database"}, "values": {"filled_shells": {"Bi 6s": {"electrons_per_atom": 2.0, "centre_eV": -11.61, "lower_mark_eV": -15.0, "upper_mark_eV": -4.6}, "Bi 6p": {"electrons_per_atom": 2.2, "centre_eV": null, "lower_mark_eV": null, "upper_mark_eV": -3.6}, "Ge 4s": {"electrons_per_atom": 1.5, "centre_eV": -9.53, "lower_mark_eV": -15.5, "upper_mark_eV": -1.5}, "Ge 4p": {"electrons_per_atom": 2.2, "centre_eV": null, "lower_mark_eV": null, "upper_mark_eV": -2.4}, "S 3p": {"electrons_per_atom": 4.9, "centre_eV": -3.86, "lower_mark_eV": -6.3, "upper_mark_eV": -2.5}}, "states_at_the_fermi_level_per_eV_per_atom": 0.039, "mean_states_per_eV_per_atom_in_ranges_from_the_fermi_level": {"−1.5 to 0 eV": 0.057, "−0.3 to 0 eV": 0.04, "0 to 0.3 eV": 0.095, "0 to 1.5 eV": 0.26}, "shares_at_the_fermi_level_percent": {"S 3p": 38, "Ge 4s": 27, "Ge 4p": 16, "Bi 6p": 4, "Sr 4d": 4, "the rest": 11}, "states_at_the_fermi_level_per_eV_per_atom_of_its_element": {"Sr 4d": 0.006, "Bi 6s": 0.001, "Bi 6p": 0.015, "Ge 4s": 0.096, "Ge 4p": 0.057, "S 3p": 0.027}}, "ground_state": {"method": "r²SCAN+rVV10", "program": "our DFT code", "energy_above_hull_meV_per_atom": 36, "magnetic_order": "none"}, "notes_on_the_results": {"notes": ["Part of Bi 6p lies far down, among the s bands, which pull its lower mark down to −13.3 eV, and can pull its centre too, which comes out at −5.85 eV, so neither is given as a value.", "Part of Ge 4p lies far down, among the s bands, which pull its lower mark down to −14.3 eV, and can pull its centre too, which comes out at −7.19 eV, so neither is given as a value.", "Within 1.5 eV of the Fermi level the density of states, per eV and atom and averaged over about 0.1 eV, is highest (0.92) at the upper end of that range. Within 1.5 eV of the Fermi level it is lowest (0.039) at the Fermi level.", "The remaining notes are on the crystal's structure and ground state.", "Spin–orbit coupling takes the ground state's density of states at the Fermi level from 0.04 to 0.12 per eV per atom."]}, "run_times": {"this_property": ["Our DFT code, r²SCAN+rVV10 single point with density of states, 2 runs (18 atoms, 243 k-points, 1,536-point k-mesh for the density of states): 2.6 to 3.1 min each on 16 vCPUs (AMD EPYC).", "Of these, the runs added for the analysis of the shells (methods run: r²SCAN+rVV10) used 42 vCPU-minutes.", "Of these, the runs added for the analysis of the Fermi level (methods run: r²SCAN+rVV10) used 50 vCPU-minutes.", "A calculation may also rest on runs that weren't added for it."]}}